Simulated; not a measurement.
{"material": "amorphous Hf₇₀Ta₃₀ oxide", "nominal_atomic_percent": {"Hf": 22.22, "O": 68.25, "Ta": 9.52}, "how_its_cells_were_made": "The learned potential PET-MAD-S 1.6 cooled 6 melts of about 104 atoms (starting temperature 4400 to 4500 K) at 96 to 99 K/ps, with its pressure corrected to DFT's, to 45% of their starting temperature, and then to 300 K in a few ps. VASP, in r²SCAN+rVV10 without spin, then relaxed each glass's atoms and volume at 0 K. Springs kept the hot anions from pairing. So fast a quench leaves more disorder than a real glass has, and the composition may really crystallise or unmix.", "cell": "Number 2 of 6. One cell's values scatter about the glass's.", "atoms_in_the_cell": {"Hf": 23, "O": 71, "Ta": 10}, "structure": {"method": "A learned potential's quench, last relaxed in r²SCAN+rVV10 by our DFT code.", "cubic_cell_side_angstrom": 11.031, "positions_angstrom": {"Hf": [[0.78, 4.7, 4.66], [6.86, 3.75, 2.64], [10.35, 10.58, 6.07], [5.37, 0.15, 0.69], [1.67, 6.78, 9.56], [2.23, 1.15, 5.4], [1.13, 3.38, 7.58], [8.5, 1.59, 0.68], [2.14, 8.67, 6.11], [7.34, 0.67, 8.34], [5.98, 1.72, 5.01], [10.81, 1.25, 9.83], [4.52, 5.98, 1.09], [5.1, 9.85, 4.26], [9.56, 2.0, 4.6], [9.29, 4.29, 9.42], [7.18, 8.56, 0.57], [0.35, 0.51, 2.28], [3.11, 3.36, 2.92], [10.65, 6.87, 6.89], [10.68, 4.05, 1.61], [8.34, 10.16, 3.11], [5.81, 3.15, 10.46]], "O": [[1.51, 2.49, 9.71], [8.74, 8.19, 4.2], [2.61, 1.9, 7.36], [4.2, 5.39, 3.03], [7.71, 3.13, 9.97], [8.99, 8.05, 1.58], [5.68, 4.79, 9.15], [6.39, 1.97, 1.22], [5.98, 4.48, 0.97], [7.67, 2.73, 4.38], [8.08, 4.96, 7.89], [10.07, 2.86, 10.94], [7.52, 10.62, 1.13], [10.59, 6.4, 4.7], [1.49, 4.61, 2.79], [6.14, 7.49, 8.33], [1.02, 2.83, 5.59], [5.56, 9.47, 10.63], [3.95, 2.84, 9.53], [4.01, 10.72, 8.47], [6.5, 0.24, 3.78], [3.96, 8.56, 6.99], [3.62, 0.72, 11.01], [6.08, 7.02, 0.74], [3.19, 8.18, 9.59], [1.25, 7.99, 3.12], [5.04, 7.48, 4.41], [9.0, 7.67, 7.51], [3.05, 9.37, 4.34], [7.17, 6.83, 6.07], [6.67, 9.2, 5.5], [10.34, 9.67, 2.89], [2.08, 4.84, 8.63], [7.14, 5.64, 3.42], [4.36, 0.46, 5.32], [9.17, 5.29, 0.13], [9.25, 1.05, 2.65], [0.29, 4.99, 6.68], [0.32, 0.64, 4.39], [2.95, 4.19, 4.88], [0.95, 4.78, 0.08], [3.43, 7.65, 1.46], [6.1, 1.08, 9.9], [8.47, 8.0, 10.18], [10.52, 6.24, 1.95], [6.42, 9.91, 8.21], [10.35, 0.38, 0.52], [10.53, 6.15, 9.12], [2.41, 6.71, 5.29], [8.6, 3.36, 1.81], [1.51, 10.58, 6.41], [8.85, 10.98, 4.84], [3.57, 3.7, 0.98], [10.3, 3.72, 3.77], [8.87, 0.82, 9.61], [1.35, 7.57, 7.73], [5.15, 3.0, 3.65], [3.35, 5.8, 10.49], [0.56, 7.77, 10.89], [6.69, 8.77, 2.87], [9.98, 1.45, 6.5], [4.44, 10.14, 2.31], [8.69, 10.2, 7.32], [5.12, 5.2, 6.3], [0.78, 2.37, 1.77], [1.72, 10.29, 1.53], [1.32, 0.08, 9.26], [0.04, 8.61, 5.82], [10.44, 2.97, 8.45], [6.65, 1.76, 6.89], [2.67, 1.55, 3.5]], "Ta": [[10.42, 7.68, 3.19], [3.98, 5.83, 4.89], [7.47, 8.67, 7.14], [2.52, 4.01, 10.42], [6.38, 5.65, 7.7], [2.96, 1.04, 9.23], [9.86, 7.04, 0.03], [7.01, 7.3, 4.22], [2.7, 9.03, 2.4], [4.61, 8.95, 8.75]]}}, "density": {"method": "The volume that VASP's r²SCAN+rVV10 gave after the learned potential's quench.", "known_error": "It was 4% from the measured density (root mean square) in 45 oxide glasses and dense films.", "g_per_cm3": 8.72}, "thermal_conductivity": {"method": "Calculated by the harmonic theory of Allen and Feldman, in r²SCAN+rVV10 without spin, by our plane-wave PAW DFT code. That relaxed the cell's atoms again at its volume, to 0.003 eV/Å, and found its force constants by perturbation theory, at 500 eV and Γ. They were interpolated to 4×4×4 wavevectors, with the long-ranged forces of the Born charges. A mode's diffusivity sums its couplings to the others by the heat flux, and we gave that sum's delta function a Gaussian's standard deviation of 1.1 meV, which is four spacings of the lower half of the modes. The modes have Bose–Einstein statistics, and the structure is frozen at every temperature. Anharmonicity, the long free paths of sound waves, any electrons' heat and a film's interfaces are left out.", "known_error": "It usually reads low, and it failed its check on films. For about 55 bulk oxide glasses at room temperature, it gave a median 0.8 of the measured value, and 0.65 to 1.1 for eight in ten. About a quarter of those were measured as diffusivities, which we multiplied by our own heat capacities. For 19 oxide and nitride films the median was 0.8 too, but that range was 0.5 to 1.6, and it predicted the changes between one laboratory's films no better than assuming none. In–Zn and In–Ga–Zn oxides read 0.45 to 0.75, and no oxide of Hf or Zr could be checked. Other temperatures are nearly unchecked, and the cold values can be much lower still, as Si₃N₄'s was at 100 K.", "cautions": ["Some of these results are doubtful; see the notes after them."], "at_300_k_w_per_m_k": 0.762, "along_x_y_and_z_at_300_k_w_per_m_k": [0.87, 0.735, 0.681], "by_temperature_w_per_m_k": {"100 K": 0.378, "150 K": 0.516, "200 K": 0.623, "250 K": 0.703, "300 K": 0.762, "400 K": 0.838, "500 K": 0.881, "600 K": 0.908}, "notes_on_the_results": {"cautions": ["In this cell, some interpolated modes away from Γ are imaginary, and are left out."]}}, "dielectric_response": {"method": "Perturbation theory in r²SCAN+rVV10 by our DFT code, on a shifted 2×2×2 mesh, with the ions' part from the harmonic modes at Γ. One soft mode can dominate that part in a cell.", "known_error": "These weren't themselves checked against measurements. In 356 oxide cells both constants were a median 2% above those of a method in VASP, whose static constant erred by about 25% against measured oxides. That one was 1.6 to 1.8 times too high for five of nine films with much La or Zr, and only 0.4 to 0.6 of the four highest measured constants, those of Nb₂O₅, SrTa₂O₆, LaLuO₃ and a bismuth borate.", "electronic_dielectric_constant": 4.31, "static_dielectric_constant": 18.5, "mean_born_charges_e": {"Hf": 5.09, "O": -2.47, "Ta": 5.83}}, "run_times": ["r²SCAN+rVV10 relaxation, perturbation theory with a field and Allen–Feldman sums in our DFT code (104 atoms): 862 s on 16 vCPUs (AMD EPYC)."]}